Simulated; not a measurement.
{"formula": "MnF5", "space_group": "Pnma", "property": "a calculation that gave no result", "of": {"calculation": "magnetocrystalline anisotropy", "settings": {"functional": "r2SCAN", "self-consistent": false}}, "method": {"name": "magnetocrystalline anisotropy, for the crystal as relaxed in r²SCAN+U+rVV10 (U = 1.7 eV on Mn)", "program": "dft"}, "notes": ["The remaining notes are on the crystal's structure and ground state.", "In our tests on five chlorides and bromides, the gap in r²SCAN with a U was up to 1.5 eV too narrow. We have tested no fluoride, whose gap may be several eV too narrow.", "r²SCAN+U+rVV10 can choose the wrong magnetic order, or give one to a crystal that really has none."], "caution": "The crystal's structure or ground state is in some doubt; see the notes after the results.", "structure": {"cell": {"a": 5.25, "b": 7.877, "c": 7.502}, "sites": [["Mn", "4c", 0.264, 0.25, 0.0783], ["F", "4c", 0.0888, 0.25, 0.3047], ["F", "4c", 0.4257, 0.25, 0.8833], ["F", "4c", 0.4804, 0.25, 0.5305], ["F", "8d", 0.2273, 0.536, 0.6191]], "relaxed_in": "r²SCAN+U+rVV10 (U = 1.7 eV on Mn)", "starting_structure": "a guess, made by putting other elements into another crystal's structure, and relaxing or resizing it with learned potentials"}, "ground_state": {"method": "r²SCAN+U+rVV10", "program": "dft", "energy_above_hull_meV_per_atom": 74, "magnetic_order": "ferromagnetic"}, "notes_on_the_results": {"notes": ["The anisotropy is not settled, since the spins' response to spin–orbit coupling comes out unstable. An unstable response may be the method's fault, or the calculated collinear order may be no minimum.", "The remaining notes are on the crystal's structure and ground state.", "Another structure of this formula, one built by analogy with a form of CrF₅, in space group Pbcm, lies 16 meV per atom below the crystal."]}, "run_times": {"this_calculation": ["r²SCAN single point with force-theorem magnetic anisotropy, stopped by an error, 3 runs (24 atoms, 54 k-points, spin-polarised): 41 to 73 s each on 16 vCPUs (AMD EPYC), summing to 2.6 min."]}}